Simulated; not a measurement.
{"formula": "Sr2CaAsN", "space_group": "P4/mmm", "property": "large polarons", "method": {"name": "r²SCAN+rVV10, by Fröhlich's model and Feynman's solution of it, from the band masses, the Born charges and the vibrations at Γ, with the response to a field in r²SCAN", "program": "dft", "known_error": "In our tests on six simple semiconductors and halides, the electrons' coupling lay within 20% of the value that follows from measurements in five (listed by Devreese, arXiv:cond-mat/0004497) and was half of it in CuCl (whose measured phonon we took from memory), and holes, edges of d or f bands and compounds of Pb, Bi or Po weren't tested."}, "notes": ["Spin–orbit coupling is left out. Where an edge is made of the levels of As, other than s levels, it can change that carrier's mass severalfold, and the other values change with the mass.", "Masses are in electron masses, at the polar phonons' energy from each band edge, and α is the Fröhlich coupling. The model leaves out short-range forces, which can trap a carrier whatever its α."], "caution": "Some of these results are doubtful; see the notes after them.", "values": {"electron_frohlich_coupling": 1.06, "electron_polaron_binding_meV": 32, "electron_polaron_mass_m_e": 0.23, "hole_frohlich_coupling": 1.4, "hole_polaron_binding_meV": 42, "hole_polaron_mass_m_e": 0.49, "mean_longitudinal_polar_phonon_meV": 29}, "structure": {"cell": {"a": 5.068, "c": 4.749}, "sites": [["Sr", "2e", 0, 0.5, 0.5], ["Ca", "1a", 0, 0, 0], ["As", "1c", 0.5, 0.5, 0], ["N", "1b", 0, 0, 0.5]], "relaxed_in": "r²SCAN+rVV10", "starting_structure": "a calculated one from the Alexandria database"}, "ground_state": {"method": "r²SCAN+rVV10", "program": "dft", "energy_above_hull_meV_per_atom": 34, "magnetic_order": "none"}, "notes_on_the_results": {"notes": ["ε∞ is 8.04 and ε₀ is 56.2, and 1/ε∞ − 1/ε₀, as a mean over directions, is 0.105. The longitudinal polar modes that screen most lie between 15 and 52 meV. One mean stands for them only roughly.", "Electrons, at Γ: the conductivity mass is 0.18, and α uses ⟨√m⟩² = 0.20. Summed over the polar modes, α is 1.06, and with a mean phonon of 29 meV the length √(ħ/2mω) is 25.6 Å. The polaron is bound by 31.6 meV, and its mass is 0.23. By direction and band, the masses run from about 0.14 to 0.44 or more, so one mass stands for them only roughly.", "Holes, at Γ: the conductivity mass is 0.37, and α uses ⟨√m⟩² = 0.34, over 2 bands. Summed over the polar modes, α is 1.40, and with a mean phonon of 29 meV the length √(ħ/2mω) is 19.5 Å. The polaron is bound by 41.8 meV, and its mass is 0.49. By direction and band, the masses run from about 0.12 to 0.58 or more, so one mass stands for them only roughly.", "With so narrow a calculated gap, ε∞ and a light band's mass can be far off, and the polarons' values with them.", "The remaining notes are on the crystal's structure and ground state.", "At its size, the gap in r²SCAN+rVV10 is typically 20 to 40% too narrow, by our tests, and can be under half the real one."]}, "run_times": {"this_property": ["r²SCAN+rVV10 finite-difference Γ-point phonons with their ground state, 2 runs (5 atoms): 44 s (320 k-points) and 2.0 min (1,296 k-points) on 16 vCPUs (Intel Xeon).", "r²SCAN DFPT permittivity and Born charges with their ground state (5 atoms, 320 k-points, further k-points of its own for the field's response): 25 s on 16 vCPUs (Intel Xeon).", "r²SCAN+rVV10 single point with band energies (5 atoms, 180 k-points, bands at 49 k-points): 11 s on 4 vCPUs (Intel Xeon).", "Together these used 51 vCPU-minutes."]}}